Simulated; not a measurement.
{"formula": "Li2CO3", "space_group": "C2/c", "property": "refractive index and optical absorption", "method": {"name": "r²SCAN by independent particles, moved to HSE06's gap, without excitons, local fields, phonons or spin–orbit coupling", "program": "dft", "known_error": "In our tests on 54 crystals with direct gaps over 1.2 eV, it missed the refractive index measured below the gap by 3% on average, while Abbe numbers were about a quarter too high, and absorption near the edge was often only half the measured."}, "notes": ["Local fields, which are strong in a molecule or a molecular ion, would lower the index most along its bonds, and can halve the birefringence, though they hardly changed a carbonate's.", "The onsets share the error of HSE06's gap. In our tests on 19 crystals other than halides to which it gave over 6 eV, HSE06 missed the measured gap, mostly an edge of absorption, by 0.65 eV on average, and was usually too narrow.", "Coordinates of k are in the reciprocal axes of the conventional cell.", "The remaining notes are on the crystal's structure and ground state.", "The gap in r²SCAN is typically 20 to 30% too narrow, by our tests."], "caution": "The crystal's structure or ground state is in some doubt; see the notes after the results.", "values": {"refractive_index_at_long_wavelengths": 1.54, "electronic_permittivity": 2.37, "refractive_index_at_589_nm": 1.55, "refractive_index_at_589_nm_by_polarisation": {"at 4° from c": 1.44, "nearly perpendicular to the bc plane": 1.6, "along b": 1.61}, "birefringence_at_long_wavelengths": 0.168, "birefringence_at_589_nm": 0.177, "abbe_number": 70, "onset_of_direct_absorption_at_1_per_μm_eV": 7.65, "onset_above_band_gap_eV": 0.44, "onset_of_direct_absorption_at_10_per_μm_eV": 8.44, "direct_absorption_at_589_nm_per_μm": 0, "efficiency_of_an_ideal_solar_cell_0.5_μm_thick_by_direct_absorption_percent": 0.0}, "measured": ["The measured optical gap is about 7.5 eV, between 7.1 and 7.6 eV by the onset's assumed shape, at 295 K, by reflection electron energy loss spectroscopy, taken here to be of the form with space group C2/c (Vos et al., The Journal of Chemical Physics, 2015).", "The measured refractive index is 1.567, for visible light polarised along b, on a natural crystal (quoted by the Handbook of Mineralogy). In this crystal's measurements the axes have been renamed where needed, so that a, b and c should be those of about 8.35, 4.97 and 6.19 Å. The papers and the calculated cell may name them otherwise.", "A measured optical gap includes the effect of vibrations, which usually narrow it, by as much as 1 eV in the widest gaps. The exciton's binding lowers it too, and only some calculations include that. It can lie above a calculated one where the gap is indirect or forbidden, or where it is read from a Tauc plot, which depends on the kind of transition that is assumed.", "An index that is measured with visible or near-infrared light lies above its long-wavelength limit, and the more so the nearer the light is to the gap.", "Measured: refractive index 1.43 (monoclinic, at 589 nm, lower of two listed values)."], "structure": {"cell": {"a": 8.313, "b": 4.971, "c": 6.127, "beta": 114.12}, "sites": [["Li", "8f", 0.1971, 0.0523, 0.3368], ["C", "4e", 0, 0.5659, 0.25], ["O", "4e", 0, 0.8219, 0.25], ["O", "8f", 0.1467, 0.4352, 0.3135]], "relaxed_in": "r²SCAN", "starting_structure": "a measured one from the Crystallography Open Database"}, "ground_state": {"method": "r²SCAN", "program": "dft", "energy_above_hull_meV_per_atom": 0, "magnetic_order": "none"}, "notes_on_the_results": {"notes": ["Every transition is moved up by 1.36 eV, which makes the least direct gap 7.34 eV, as in HSE06. The band gap in HSE06 is 7.20 eV, and without phonons nothing is absorbed between the two.", "The transition across r²SCAN's least direct gap, at a point near k = (0.3, 0, −0.13), is weak: its Kane energy 2|p|²/m is 0.02 eV, as a mean over polarisations. The first transition at that point whose mean Kane energy is 1 eV or more lies 1.04 eV higher.", "Direct absorption that is under 1 per μm, but can still matter in a thick piece, begins at the least direct gap of 7.34 eV.", "Some polarisation reaches 1 per μm at 7.52 eV, and at 8.50 eV all of them do, a spread of 0.98 eV. The first polarisation lies nearly perpendicular to the bc plane and the last along c, 80° apart.", "Up to 14 eV, the mean ε₂, smoothed, has a peak of 5.0 at 9.3 eV.", "The remaining notes are on the crystal's structure and ground state.", "Learned potentials relaxed some other structures of this formula and put them higher, and DFT didn't calculate them, so one may still be lower."]}, "run_times": {"this_property": ["HSE06 single point with band energies (12 atoms, 48 k-points, bands at 6 k-points): 9 s on 16 vCPUs (AMD EPYC).", "r²SCAN single point with independent-particle optics, 2 runs (12 atoms, 144 k-points): 8 s (1 k-point for the optics, 22 empty bands) and 1.9 min (31 empty bands) on 4 vCPUs (AMD EPYC).", "Together these used 10 vCPU-minutes."]}}